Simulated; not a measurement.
{"formula": "CsNa2MnO4", "space_group": "I-42m", "property": "refractive index and optical absorption", "method": {"name": "r²SCAN+U by independent particles, moved to HSE06's gap, without excitons, local fields, phonons or spin–orbit coupling", "program": "dft", "known_error": "We have no test on magnets, and in our tests on 54 other crystals with direct gaps over 1.2 eV, it missed the refractive index measured below the gap by 3% on average."}, "notes": ["In a magnet one shift for all transitions is crude, and those within an ion's own shell, which colour many such crystals, are missing.", "The onsets share the error of HSE06's gap. In our tests on 44 magnetic insulators of 3d metals, HSE06 missed the measured gap, mostly an edge of absorption, by 0.7 eV on average, and was usually too wide.", "The remaining notes are on the crystal's structure and ground state.", "In our tests on oxides, the gap in r²SCAN with a U missed measured ones by 0.5 eV on average, and was about as often too wide as too narrow.", "r²SCAN+U can choose the wrong magnetic order, or give one to a crystal that really has none."], "caution": "Some of these results are doubtful; see the notes after them.", "structure": {"cell": {"a": 5.861, "c": 7.684}, "sites": [["Cs", "2a", 0, 0, 0], ["Na", "4d", 0, 0.5, 0.25], ["Mn", "2b", 0, 0, 0.5], ["O", "8i", 0.1662, 0.1662, 0.3708]], "relaxed_in": "r²SCAN+U (U = 1.7 eV on Mn)", "starting_structure": "a calculated one, made by putting other elements into a structure from the Materials Project or the Crystallography Open Database and relaxing it with the learned potential PET-OMat"}, "values": {"refractive_index_at_long_wavelengths": 1.79, "electronic_permittivity": 3.21, "refractive_index_at_589_nm": 1.84, "birefringence_at_long_wavelengths": 0.001, "birefringence_at_589_nm": 0.0, "abbe_number": 22, "onset_of_direct_absorption_at_1_per_μm_eV": 3.72, "onset_above_band_gap_eV": 0.06, "onset_of_direct_absorption_at_10_per_μm_eV": 3.81, "direct_absorption_at_589_nm_per_μm": 0, "efficiency_of_an_ideal_solar_cell_0.5_μm_thick_by_direct_absorption_percent": 0.5}, "ground_state": {"method": "r²SCAN+U", "program": "dft", "energy_above_hull_meV_per_atom": 30, "magnetic_order": "antiferromagnetic"}, "notes_on_the_results": {"notes": ["Every transition is moved up by 1.43 eV, which makes the least direct gap 3.72 eV, as in HSE06. The band gap in HSE06 is 3.66 eV, and without phonons nothing is absorbed between the two.", "The transition across r²SCAN+U's least direct gap is weak: its Kane energy 2|p|²/m is 0.14 eV, as a mean over polarisations (0.00 across c and 0.42 along c). The first transition at that point whose mean Kane energy is 1 eV or more lies 2.74 eV higher. But absorption is strong just above that gap, so the transition across the least direct gap doesn't describe the edge.", "The polarisations' onsets lie close together: their spread, from where one reaches 1 per μm to where all do, is 0.08 eV.", "Up to 11 eV, the mean ε₂, smoothed by 0.1 eV, has 5 peaks, of which the lowest in energy and the most prominent are 1.0 at 3.9 eV, 3.4 at 6.5 eV, 7.0 at 7.5 eV and 6.2 at 8.5 eV.", "The order of its spins splits polarisations that the given structure makes alike, so the spread of the onsets is unsure, and the birefringence may owe something to that order."]}, "run_times": {"this_property": ["HSE06 single point with band energies (16 atoms, 32 k-points, bands at 1 k-point, spin-polarised): 28 s on 16 vCPUs (AMD EPYC).", "r²SCAN+U single point with independent-particle optics (16 atoms, 192 k-points, 96-point k-mesh for the optics, 130 bands, k·p interpolation between the k-points, spin-polarised): 62 s on 16 vCPUs (AMD EPYC).", "r²SCAN+U single point with independent-particle optics (16 atoms, 192 k-points, 1 k-point for the optics, 35 empty bands, spin-polarised): 53 s on 16 vCPUs (AMD EPYC).", "Together these used 38 vCPU-minutes."]}}